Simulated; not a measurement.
{"formula": "CoRuS4", "space_group": "P2_1/c", "property": "electric field gradients and quadrupole couplings", "method": {"name": "r²SCAN", "program": "dft", "known_error": "In our tests on 74 crystals, none a known magnet or with a U, 83 quadrupole couplings lay typically 10% from the measured ones, but small ones can be far off, and in four salts with nearly degenerate d orbitals Fe's Mössbauer splittings were mostly 1.6 to 3 times too large."}, "notes": ["The gradients are for atoms at rest. Vzz is the tensor's principal value of largest size. A coupling is the size of eQVzz/h, for the isotope's tabulated quadrupole moment Q (Stone, IAEA, INDC(NDS)-0833, 2021). A site's number counts its element's sites in the structure's order.", "The gradients are those of the magnetic state, whose order, uneven filling of the orbitals or slight distortion can give a site a gradient or an asymmetry that the structure's symmetry forbids. Where it makes a site's atoms differ, the largest is given. An NQR line leaves out the hyperfine field of that order, which would split it.", "The remaining notes are on the crystal's structure and ground state.", "Without a U, r²SCAN can turn an insulating sulfide or selenide with moments into a metal, as r²SCAN did GaV₄S₈ in our tests, though most such metals had no gap in HSE06 either.", "r²SCAN can give a metal moments that are too large, or that the real one lacks, and can choose the wrong order."], "caution": "Some of these results are doubtful; see the notes after them.", "structure": {"cell": {"a": 6.531, "b": 4.563, "c": 6.607, "beta": 114.43}, "sites": [["Co", "2a", 0, 0, 0], ["Ru", "2d", 0.5, 0, 0.5], ["S", "4e", 0.189, 0.1888, 0.8154], ["S", "4e", 0.3046, 0.6959, 0.1954]], "relaxed_in": "r²SCAN", "starting_structure": "a calculated one from the Alexandria database"}, "values": {"sites": {"Co": {"Vzz_1e21_V_per_m2": 5.23, "asymmetry": 0.85, "Vzz_axis": "towards a neighbouring S", "isotope": "59Co", "quadrupole_coupling_size_MHz": 53.1, "highest_NQR_line_MHz": 10.5}, "Ru": {"Vzz_1e21_V_per_m2": 3.32, "asymmetry": 0.87, "isotope": "101Ru", "quadrupole_coupling_size_MHz": 37.0, "highest_NQR_line_MHz": 9.99}, "S1": {"Vzz_1e21_V_per_m2": 17.1, "asymmetry": 0.35, "isotope": "33S", "quadrupole_coupling_size_MHz": 28.7, "highest_NQR_line_MHz": 14.6}, "S2": {"Vzz_1e21_V_per_m2": 17.2, "asymmetry": 0.21, "isotope": "33S", "quadrupole_coupling_size_MHz": 28.9, "highest_NQR_line_MHz": 14.5}}}, "ground_state": {"method": "r²SCAN", "program": "dft", "energy_above_hull_meV_per_atom": 30, "magnetic_order": "ferromagnetic"}, "notes_on_the_results": {"notes": ["By Löwdin's projections, Co's d orbitals hold 7.81 electrons, and dxy + dx²−y² − (dxz + dyz)/2 − dz² is +0.21, with z along the axis of Vzz. These counts move charge from anions to cations, so they compare only between sites with like neighbours, and to about 0.03 electron. A positive imbalance makes Vzz more positive, but uneven p orbitals, which aren't counted, often outweigh it.", "At Ru, S1 and S2, a coarser mesh of k-points may change the gradient by up to a quarter, or by 0.04 × 10²¹ V/m² where it is small.", "Where the asymmetry is near 1, Vzz's sign and axis say little.", "The remaining notes are on the crystal's structure and ground state.", "Another structure of this formula, one from the Materials Project in space group P2_1/c too but with its atoms arranged differently, lies 15 meV per atom below the crystal."]}, "run_times": {"this_property": ["r²SCAN single point with electric field gradients, 2 runs (12 atoms, spin-polarised): 41 s (504 k-points) and 73 s (1,008 k-points) on 16 vCPUs (AMD EPYC).", "r²SCAN single point (12 atoms, 576 k-points, spin-polarised): 70 s on 16 vCPUs (AMD EPYC).", "Together these used 49 vCPU-minutes."]}}